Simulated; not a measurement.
{"formula": "ZrRh4Al3", "space_group": "R-3m", "property": "Bader charges", "method": {"name": "r²SCAN, with Bader's analysis of the density", "program": "our DFT code", "known_error": "In our tests on over 100 crystals, our DFT code's and VASP's mean charges of an element differed by 0.01 e in the median, and by about 0.3 e at most, in perchlorates, where our DFT code's match a calculation with all the electrons."}, "notes": ["Sites are numbered by element in the order of the structure's list, and are given only where an element's atoms differ by 0.05 e or more.", "A Bader charge is not an oxidation state: in a salt it's usually smaller, and in an alloy it also counts how the atoms share the space.", "Our own script averages the atoms' charges, and gives any maximum of the density on a bond between two like atoms of a non-metal or metalloid to those atoms.", "Electrons between the atoms, as in an electride, count as an atom's unless the density has a maximum there."], "structure": {"cell": {"a": 4.323, "c": 21.383}, "sites": [["Zr", "3a", 0, 0, 0], ["Rh", "6c", 0, 0, 0.1274], ["Rh", "6c", 0, 0, 0.381], ["Al", "3b", 0, 0, 0.5], ["Al", "6c", 0, 0, 0.247]], "relaxed_in": "r²SCAN", "starting_structure": "a calculated one from the Alexandria database"}, "values": {"mean_charges_e": {"Zr": 1.7, "Rh": -1.83, "Al": 1.88}, "charges_of_unlike_sites_e": {"Rh1": -1.87, "Rh2": -1.79, "Al1": 2.02, "Al2": 1.81}, "mean_basin_volumes_Å3": {"Zr": 11.8, "Rh": 21.3, "Al": 6.1}}, "ground_state": {"method": "r²SCAN", "program": "our DFT code", "energy_above_hull_meV_per_atom": 38, "magnetic_order": "none"}, "run_times": {"this_property": ["Our DFT code, r²SCAN single point with Bader charges (8 atoms, 864 k-points): 23 s on 4 vCPUs (AMD EPYC)."]}}